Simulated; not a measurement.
{"formula": "Sb2Se3", "space_group": "Pnma", "property": "vacancy", "of": {"defect": "Se vacancy", "site": ["Se", "4c", 0.0531, 0.25, 0.6287], "charge": 0}, "method": {"name": "r²SCAN+rVV10 supercell, relaxed in a fixed cell", "program": "dft", "known_error": "In 25 pure metals the vacancy's energy was 0.3 eV from the measured one on average and up to 1.1 eV off, and five vacancies other than O's in compounds with a gap were 0.2 to 1.1 eV too low; no alloy or metallic compound was checked, and of magnetic compounds only two oxides, whose O vacancies were 0.3 and 0.9 eV too high."}, "notes": ["It is in a supercell of 60 atoms that repeats every 11.6 Å.", "In the compound the chemical potential of Se is at most its element's, and wherever it is lower, the vacancy costs less by as much.", "Only the neutral defect was calculated, though in a crystal with a gap a charged one may cost less.", "An element's sites are numbered in the order in which the structure lists them.", "The values leave out spin–orbit coupling.", "The remaining notes are on the crystal's structure and ground state.", "Without spin–orbit coupling, a narrow gap in r²SCAN+rVV10 of a compound of Sb, Te, Hg or Tl can be too wide as well as too narrow."], "structure": {"cell": {"a": 12.011, "b": 3.989, "c": 11.603}, "sites": [["Sb", "4c", 0.0302, 0.25, 0.1709], ["Sb", "4c", 0.3552, 0.25, 0.9615], ["Se", "4c", 0.0531, 0.25, 0.6287], ["Se", "4c", 0.2104, 0.25, 0.306], ["Se", "4c", 0.3721, 0.25, 0.5542]], "relaxed_in": "r²SCAN+rVV10", "starting_structure": "a measured one from the Crystallography Open Database"}, "values": {"formation_energy_with_its_atom_put_in_its_element_eV": 1.67, "the_same_with_no_atom_moved_eV": 1.96, "element_as": "trigonal Se (space group P3_121)", "change_of_net_moment_muB": 0.0}, "ground_state": {"method": "r²SCAN+rVV10", "program": "dft", "energy_above_hull_meV_per_atom": 0, "magnetic_order": "none"}, "notes_on_the_results": {"notes": ["Of the sites that DFT relaxed, the cheapest is Se1.", "Relaxing moves the nearest atoms: 3 Sb by 0.02 to 0.29 Å inwards.", "The crystal's gap in r²SCAN+rVV10 is 1.11 eV, and the vacancy leaves no level deep in it, and no free electrons or holes. Its filled levels lie up to about 0.3 eV above the valence band, so any electrons that it frees lie there or lower.", "A learned potential (PET-OMat) gave DFT its first guesses. It also pushed the atoms around this vacancy to look for other minima, and the lowest that it reached in that way led DFT to the same energy as another starting structure. Also relaxed: Se3, 0.12 eV higher (its largest move is Sb's 0.34 Å and its shortest new contact is Sb–Sb at 3.32 Å); Se2, 0.13 eV higher (its largest move is Sb's 0.60 Å and its shortest new contact is Sb–Sb at 3.51 Å)."]}, "run_times": {"this_property": ["The learned potential PET-OMat, relaxations of a supercell with a vacancy (59 atoms, 3 defect positions): 48 s on 16 vCPUs (Intel Xeon).", "r²SCAN+rVV10 relaxation in a fixed cell, 7 runs (4 k-points): from 35 s (59 atoms, 6 steps) to 60 s (59 atoms, 9 steps) on 16 vCPUs (AMD EPYC), summing to 5.6 min.", "r²SCAN+rVV10 single point, 19 runs: from 9 s (20 atoms, 81 k-points) to 89 s (59 atoms, 3×3×3 k-mesh) on 16 vCPUs (AMD EPYC), summing to 13 min.", "Together these used 5.3 vCPU-hours.", "Its runs, timed or not, include those on the perfect crystal, but not any shared ones behind its element's energy."]}}